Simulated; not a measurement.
{"material": "monolayer Bi₂Se₃ on Ag(100)", "family": "contacts to monolayer semiconductors", "design": {"channel": "Bi2Se3", "contact": "Ag", "face": "(100)"}, "system": "monolayer Bi₂Se₃ on Ag(100)", "channel": "Bi₂Se₃", "contact": "Ag", "contact_structure": "fcc", "contact_face": "(100)", "method": "One unstrained sheet on a slab of the contact, relaxed in r²SCAN+rVV10 by our DFT code, with 0.1 eV of Gaussian smearing, from a structure that the learned potential PET-MAD had chosen and relaxed. The Fermi level and the electrostatic potential are from r²SCAN+rVV10 single points in our DFT code. The work of separation is from r²SCAN+rVV10 single points on the whole and its two parts, in our DFT code. The free sheet's HSE06 band edges, from our DFT code, with spin–orbit shifts from HSE06 runs with and without the coupling in our DFT code, are placed by the electrostatic potential at the sheet's innermost atoms. The values are the cells' weighted mean. The check against measurements used spin–orbit shifts from r²SCAN+rVV10 in VASP, and wasn't repeated with the shifts that are used here.", "check_against_measurements": {"summary": "Against published spectra of 18 monolayers on clean conductors (such as those of Bruix et al.), hole barriers were 0.20 eV off (root mean square, and 0.64 at worst), and the change from one channel to another 0.13 eV off, while three monolayer transistors' electron barriers (Xing et al. and Liu et al.) were 0.16 to 0.63 eV under the calculated ones. The change from one contact to another is much less sure: in those spectra it was 0.23 eV off, no better than predicting no change (0.20), and in devices, mostly of thicker flakes that were calculated as one sheet, it was 0.34 eV off against 0.42, a gain that rests on one laboratory's series, with only 5 of 14 large calculated changes measured at half their size or more. One more measured contact gave no result, as its relaxation didn't settle. A later comparison, with one spectrum each of MoSSe, WSSe, PtTe₂, phosphorene, arsenene and PbI₂ (such as that of Sakano et al.), was worse: their hole barriers were 0.38 eV off (0.73 for phosphorene), and a change of channel 0.41 eV, against 0.73 for predicting none. Beyond those, only the dichalcogenides of Mo and W, PtSe₂, InSe and GaSe were compared. The other properties, the metallic compounds and most of the other contacts weren't.", "properties": {"electron barrier": {"bar": "missed, with an error of 0.23 eV in a change of contact in spectra, against 0.20 for predicting no change, though it met the bar in devices and, over all the spectra, for a change of channel", "least_change_taken_as_resolved": "0.45 eV"}, "hole barrier": {"bar": "missed, with an error of 0.23 eV in a change of contact in spectra, against 0.20 for predicting no change, though it met the bar in devices and, over all the spectra, for a change of channel", "least_change_taken_as_resolved": "0.45 eV"}}, "failed": {"a barrier's change between two contacts, against spectra": "an error in a change of 0.23 eV, against a bar of 0.40 and 0.20 for predicting no change, though it beat that against devices"}}, "limits": "This is an ideal, clean and static contact to an undoped sheet, unlike a metal that is evaporated straight onto one. The free sheet's edges are moved rigidly, which leaves out the contact's screening of the gap and the mixing of their states. Barriers read from transistors can be far lower. Only pure Fe, Co and Ni have spin, and no charge density wave is looked for, though a contact's free top layer can relax into one. The sheet can shift one thin slab's work function by up to about 0.3 eV.", "caution": "Some of these results are doubtful; see the notes after them.", "definitions": "The electron barrier is the sheet's conduction edge less the Fermi level, and the hole barrier the Fermi level less its valence edge. The spacing is between the two facing planes of atoms. The work of separation parts the two without letting either relax.", "free_sheet": {"structure": "quintuple layer", "lattice_A": [4.129, 4.129], "ionisation_energy_eV": 6.283, "electron_affinity_eV": 5.511}, "values": {"electron_barrier_eV": -1.026, "hole_barrier_eV": 1.797, "work_function_of_slab_underside_eV": 4.331, "vacuum_level_change_on_adding_sheet_eV": 0.225, "rigid_work_of_separation_J_per_m2": 0.822, "spacing_between_outer_planes_A": 2.456}, "cells": [{"contact_thickness": "5 planes", "contact_strains": [0.013, -0.0252], "area_A2": 73.84, "weight": 0.5, "values": {"electron_barrier_eV": -1.018, "hole_barrier_eV": 1.79, "work_function_of_slab_underside_eV": 4.314, "vacuum_level_change_on_adding_sheet_eV": 0.244, "rigid_work_of_separation_J_per_m2": 0.82, "spacing_between_outer_planes_A": 2.462}, "largest_force_eV_per_A": 0.008, "structure_from_learned_potential": {"cell_A": [[4.129, 0.0, 0.0], [-2.065, 17.881, 0.0], [0.0, 0.0, 31.862]], "symbols": ["Bi", "Bi", "Se", "Se", "Se", "Bi", "Bi", "Se", "Se", "Se", "Bi", "Bi", "Se", "Se", "Se", "Bi", "Bi", "Se", "Se", "Se", "Bi", "Bi", "Se", "Se", "Se", "Ag", "Ag", "Ag", "Ag", "Ag", "Ag", "Ag", "Ag", "Ag", "Ag", "Ag", "Ag", "Ag", "Ag", "Ag", "Ag", "Ag", "Ag", "Ag", "Ag", "Ag", "Ag", "Ag", "Ag", "Ag", "Ag", "Ag", "Ag", "Ag", "Ag", "Ag", "Ag", "Ag", "Ag", "Ag", "Ag", "Ag", "Ag", "Ag", "Ag", "Ag", "Ag", "Ag", "Ag", "Ag"], "positions_A": [[3.082, 3.139, 23.297], [5.16, 4.336, 19.399], [3.082, 5.521, 21.265], [3.084, 3.128, 17.761], [5.148, 4.324, 24.844], [5.144, 6.709, 23.295], [7.2, 7.924, 19.418], [5.171, 9.094, 21.3], [5.166, 6.74, 17.77], [7.209, 7.893, 24.843], [3.078, 10.292, 23.313], [5.19, 11.491, 19.442], [3.069, 12.677, 21.317], [3.091, 10.323, 17.791], [5.157, 11.482, 24.862], [5.144, 13.87, 23.321], [7.174, 15.056, 19.438], [5.156, 16.254, 21.299], [5.137, 13.862, 17.8], [7.199, 15.074, 24.86], [3.067, 17.448, 23.303], [5.176, 18.629, 19.412], [3.09, 19.833, 21.27], [3.107, 17.416, 17.779], [5.146, 18.646, 24.846], [2.056, 1.98, 15.328], [-0.014, 0.009, 15.297], [2.082, 5.949, 15.314], [0.014, 3.985, 15.314], [2.05, 9.925, 15.299], [-0.002, 7.953, 15.328], [2.081, 13.908, 15.301], [-0.001, 11.922, 15.338], [0.005, 15.897, 15.339], [0.0, 1.987, 13.265], [2.065, 0.0, 13.265], [0.0, 5.96, 13.265], [2.065, 3.974, 13.265], [0.0, 9.934, 13.265], [2.065, 7.947, 13.265], [0.0, 13.908, 13.265], [2.065, 11.921, 13.265], [2.065, 15.894, 13.265], [2.065, 1.987, 11.158], [4.13, 0.0, 11.158], [2.065, 5.96, 11.158], [0.0, 3.974, 11.158], [2.065, 9.934, 11.158], [0.0, 7.947, 11.158], [2.065, 13.908, 11.158], [0.0, 11.921, 11.158], [0.0, 15.894, 11.158], [0.0, 1.987, 9.051], [0.0, 17.881, 9.051], [0.0, 5.96, 9.051], [2.065, 3.974, 9.051], [0.0, 9.934, 9.051], [2.065, 7.947, 9.051], [0.0, 13.908, 9.051], [2.065, 11.921, 9.051], [2.065, 15.894, 9.051], [2.065, 1.987, 7.0], [4.13, 0.0, 7.0], [2.065, 5.96, 7.0], [0.0, 3.974, 7.0], [2.065, 9.934, 7.0], [0.0, 7.947, 7.0], [2.065, 13.908, 7.0], [0.0, 11.921, 7.0], [0.0, 15.894, 7.0]]}, "structure_after_dft": {"cell_A": [[4.129, 0.0, 0.0], [-2.065, 17.881, 0.0], [0.0, 0.0, 31.862]], "symbols": ["Bi", "Bi", "Se", "Se", "Se", "Bi", "Bi", "Se", "Se", "Se", "Bi", "Bi", "Se", "Se", "Se", "Bi", "Bi", "Se", "Se", "Se", "Bi", "Bi", "Se", "Se", "Se", "Ag", "Ag", "Ag", "Ag", "Ag", "Ag", "Ag", "Ag", "Ag", "Ag", "Ag", "Ag", "Ag", "Ag", "Ag", "Ag", "Ag", "Ag", "Ag", "Ag", "Ag", "Ag", "Ag", "Ag", "Ag", "Ag", "Ag", "Ag", "Ag", "Ag", "Ag", "Ag", "Ag", "Ag", "Ag", "Ag", "Ag", "Ag", "Ag", "Ag", "Ag", "Ag", "Ag", "Ag", "Ag"], "positions_A": [[3.092, 3.138, 23.251], [5.15, 4.335, 19.376], [3.08, 5.523, 21.266], [3.074, 3.124, 17.734], [5.151, 4.325, 24.798], [5.149, 6.71, 23.254], [7.189, 7.92, 19.388], [5.154, 9.097, 21.291], [5.148, 6.733, 17.738], [7.214, 7.894, 24.804], [3.083, 10.287, 23.269], [5.194, 11.492, 19.409], [3.086, 12.676, 21.308], [3.1, 10.318, 17.762], [5.152, 11.482, 24.816], [5.156, 13.868, 23.276], [7.18, 15.057, 19.408], [5.153, 16.255, 21.293], [5.138, 13.866, 17.77], [7.214, 15.073, 24.816], [3.084, 17.446, 23.263], [5.179, 18.631, 19.387], [3.094, 19.832, 21.268], [3.109, 17.416, 17.754], [5.157, 18.646, 24.805], [2.051, 1.983, 15.298], [-0.018, 0.006, 15.273], [2.084, 5.953, 15.283], [0.012, 3.981, 15.287], [2.044, 9.928, 15.271], [-0.003, 7.951, 15.302], [2.083, 13.907, 15.27], [-0.005, 11.921, 15.312], [0.007, 15.895, 15.31], [0.0, 1.987, 13.247], [2.065, 0.0, 13.247], [0.0, 5.96, 13.247], [2.065, 3.974, 13.247], [0.0, 9.934, 13.247], [2.065, 7.947, 13.247], [0.0, 13.908, 13.247], [2.065, 11.921, 13.247], [2.065, 15.894, 13.247], [2.065, 1.987, 11.169], [4.13, 0.0, 11.169], [2.065, 5.96, 11.169], [0.0, 3.974, 11.169], [2.065, 9.934, 11.169], [0.0, 7.947, 11.169], [2.065, 13.908, 11.169], [0.0, 11.921, 11.169], [0.0, 15.894, 11.169], [0.0, 1.987, 9.099], [0.0, 17.881, 9.099], [0.0, 5.96, 9.099], [2.065, 3.974, 9.099], [0.0, 9.934, 9.099], [2.065, 7.947, 9.099], [0.0, 13.908, 9.099], [2.065, 11.921, 9.099], [2.065, 15.894, 9.099], [2.065, 1.987, 7.068], [4.13, 0.0, 7.068], [2.065, 5.96, 7.068], [0.0, 3.974, 7.068], [2.065, 9.934, 7.068], [0.0, 7.947, 7.068], [2.065, 13.908, 7.068], [0.0, 11.921, 7.068], [0.0, 15.894, 7.068]]}}, {"contact_thickness": "6 planes", "contact_strains": [0.013, -0.0252], "area_A2": 73.84, "weight": 0.5, "values": {"electron_barrier_eV": -1.033, "hole_barrier_eV": 1.805, "work_function_of_slab_underside_eV": 4.348, "vacuum_level_change_on_adding_sheet_eV": 0.206, "rigid_work_of_separation_J_per_m2": 0.825, "spacing_between_outer_planes_A": 2.45}, "largest_force_eV_per_A": 0.04, "structure_from_learned_potential": {"cell_A": [[4.129, 0.0, 0.0], [-2.065, 17.881, 0.0], [0.0, 0.0, 33.949]], "symbols": ["Bi", "Bi", "Se", "Se", "Se", "Bi", "Bi", "Se", "Se", "Se", "Bi", "Bi", "Se", "Se", "Se", "Bi", "Bi", "Se", "Se", "Se", "Bi", "Bi", "Se", "Se", "Se", "Ag", "Ag", "Ag", "Ag", "Ag", "Ag", "Ag", "Ag", "Ag", "Ag", "Ag", "Ag", "Ag", "Ag", "Ag", "Ag", "Ag", "Ag", "Ag", "Ag", "Ag", "Ag", "Ag", "Ag", "Ag", "Ag", "Ag", "Ag", "Ag", "Ag", "Ag", "Ag", "Ag", "Ag", "Ag", "Ag", "Ag", "Ag", "Ag", "Ag", "Ag", "Ag", "Ag", "Ag", "Ag", "Ag", "Ag", "Ag", "Ag", "Ag", "Ag", "Ag", "Ag", "Ag"], "positions_A": [[1.016, 13.041, 25.397], [3.09, 14.238, 21.5], [1.011, 15.424, 23.369], [1.014, 13.035, 19.858], [3.082, 14.228, 26.943], [3.08, 16.615, 25.398], [5.126, 17.821, 21.515], [3.103, 18.996, 23.394], [3.093, 16.641, 19.867], [5.143, 17.801, 26.944], [1.013, 20.194, 25.402], [3.128, 21.392, 21.531], [1.007, 22.576, 23.409], [1.029, 20.22, 19.886], [3.093, 21.387, 26.948], [3.082, 23.772, 25.405], [5.111, 24.958, 21.532], [3.095, 26.159, 23.392], [3.076, 23.765, 19.891], [5.137, 24.972, 26.949], [1.011, 27.348, 25.402], [3.108, 28.534, 21.507], [1.025, 29.735, 23.369], [1.04, 27.319, 19.876], [3.09, 28.544, 26.946], [2.049, 1.978, 17.394], [-0.002, 0.005, 17.424], [2.081, 5.961, 17.392], [-0.001, 3.975, 17.435], [2.051, 9.942, 17.392], [0.007, 7.947, 17.437], [2.075, 13.917, 17.408], [-0.01, 11.913, 17.421], [0.014, 15.883, 17.406], [0.0, 1.987, 15.359], [2.065, 0.0, 15.359], [0.0, 5.96, 15.359], [2.065, 3.974, 15.359], [0.0, 9.934, 15.359], [2.065, 7.947, 15.359], [0.0, 13.908, 15.359], [2.065, 11.921, 15.359], [2.065, 15.894, 15.359], [2.065, 1.987, 13.255], [4.13, 0.0, 13.255], [2.065, 5.96, 13.255], [0.0, 3.974, 13.255], [2.065, 9.934, 13.255], [0.0, 7.947, 13.255], [2.065, 13.908, 13.255], [0.0, 11.921, 13.255], [0.0, 15.894, 13.255], [0.0, 1.987, 11.157], [0.0, 17.881, 11.157], [0.0, 5.96, 11.157], [2.065, 3.974, 11.157], [0.0, 9.934, 11.157], [2.065, 7.947, 11.157], [0.0, 13.908, 11.157], [2.065, 11.921, 11.157], [2.065, 15.894, 11.157], [2.065, 1.987, 9.052], [4.13, 0.0, 9.052], [2.065, 5.96, 9.052], [0.0, 3.974, 9.052], [2.065, 9.934, 9.052], [0.0, 7.947, 9.052], [2.065, 13.908, 9.052], [0.0, 11.921, 9.052], [0.0, 15.894, 9.052], [0.0, 1.987, 7.0], [2.065, 0.0, 7.0], [0.0, 5.96, 7.0], [2.065, 3.974, 7.0], [0.0, 9.934, 7.0], [2.065, 7.947, 7.0], [0.0, 13.908, 7.0], [2.065, 11.921, 7.0], [2.065, 15.894, 7.0]]}, "structure_after_dft": {"cell_A": [[4.129, 0.0, 0.0], [-2.065, 17.881, 0.0], [0.0, 0.0, 33.949]], "symbols": ["Bi", "Bi", "Se", "Se", "Se", "Bi", "Bi", "Se", "Se", "Se", "Bi", "Bi", "Se", "Se", "Se", "Bi", "Bi", "Se", "Se", "Se", "Bi", "Bi", "Se", "Se", "Se", "Ag", "Ag", "Ag", "Ag", "Ag", "Ag", "Ag", "Ag", "Ag", "Ag", "Ag", "Ag", "Ag", "Ag", "Ag", "Ag", "Ag", "Ag", "Ag", "Ag", "Ag", "Ag", "Ag", "Ag", "Ag", "Ag", "Ag", "Ag", "Ag", "Ag", "Ag", "Ag", "Ag", "Ag", "Ag", "Ag", "Ag", "Ag", "Ag", "Ag", "Ag", "Ag", "Ag", "Ag", "Ag", "Ag", "Ag", "Ag", "Ag", "Ag", "Ag", "Ag", "Ag", "Ag"], "positions_A": [[1.027, 13.042, 25.306], [3.085, 14.243, 21.447], [1.014, 15.424, 23.336], [1.008, 13.031, 19.806], [3.086, 14.222, 26.851], [3.082, 16.614, 25.314], [5.123, 17.828, 21.462], [3.088, 18.999, 23.362], [3.083, 16.641, 19.813], [5.148, 17.792, 26.862], [1.021, 20.191, 25.332], [3.128, 21.398, 21.481], [1.021, 22.576, 23.374], [1.035, 20.221, 19.835], [3.088, 21.382, 26.875], [3.089, 23.773, 25.337], [5.111, 24.96, 21.478], [3.085, 26.156, 23.357], [3.069, 23.767, 19.84], [5.148, 24.972, 26.873], [1.018, 27.35, 25.321], [3.112, 28.535, 21.456], [1.028, 29.732, 23.334], [1.045, 27.32, 19.824], [3.091, 28.543, 26.858], [2.041, 1.98, 17.353], [-0.003, 0.004, 17.388], [2.085, 5.961, 17.351], [-0.006, 3.974, 17.397], [2.045, 9.941, 17.355], [0.009, 7.948, 17.394], [2.077, 13.916, 17.371], [-0.017, 11.916, 17.381], [0.022, 15.887, 17.365], [0.0, 1.987, 15.331], [2.065, 0.0, 15.331], [0.0, 5.96, 15.331], [2.065, 3.974, 15.331], [0.0, 9.934, 15.331], [2.065, 7.947, 15.331], [0.0, 13.908, 15.331], [2.065, 11.921, 15.331], [2.065, 15.894, 15.331], [2.065, 1.987, 13.266], [4.13, 0.0, 13.266], [2.065, 5.96, 13.266], [0.0, 3.974, 13.266], [2.065, 9.934, 13.266], [0.0, 7.947, 13.266], [2.065, 13.908, 13.266], [0.0, 11.921, 13.266], [0.0, 15.894, 13.266], [0.0, 1.987, 11.193], [0.0, 17.881, 11.193], [0.0, 5.96, 11.193], [2.065, 3.974, 11.193], [0.0, 9.934, 11.193], [2.065, 7.947, 11.193], [0.0, 13.908, 11.193], [2.065, 11.921, 11.193], [2.065, 15.894, 11.193], [2.065, 1.987, 9.135], [4.13, 0.0, 9.135], [2.065, 5.96, 9.135], [0.0, 3.974, 9.135], [2.065, 9.934, 9.135], [0.0, 7.947, 9.135], [2.065, 13.908, 9.135], [0.0, 11.921, 9.135], [0.0, 15.894, 9.135], [0.0, 1.987, 7.103], [2.065, 0.0, 7.103], [0.0, 5.96, 7.103], [2.065, 3.974, 7.103], [0.0, 9.934, 7.103], [2.065, 7.947, 7.103], [0.0, 13.908, 7.103], [2.065, 11.921, 7.103], [2.065, 15.894, 7.103]]}}], "notes_on_the_results": {"notes": ["in the slab's own method the sheet's conduction edge lies at −0.52 eV from the Fermi level, so with 0.1 eV of smearing electrons enter that band and hold the Fermi level there; the electron barrier uses HSE06's edge with its spin–orbit shift, which lies at −0.51 eV from that one", "a negative electron barrier means that there is none, and its size is overstated, by up to 0.51 eV, since in the slab's own method, which has no spin–orbit coupling, that band begins to fill so much later", "some of the sheet's atoms lie about a bond's length from the contact's, so mixed states may lie in its gap"]}, "run_times": ["starting structure from the learned potential PET-MAD, 2 runs (70 to 79 atoms): 46 to 56 s each on 16 vCPUs (AMD EPYC).", "r²SCAN+rVV10 relaxation in our DFT code, 2 runs (70 to 79 atoms): 942 to 1,321 s each on 16 vCPUs (AMD EPYC).", "r²SCAN+rVV10 single point in our DFT code, 2 runs (70 to 79 atoms): 135 to 176 s each on 60 vCPUs (AMD EPYC).", "r²SCAN+rVV10 single points on the whole and its two parts in our DFT code, 2 runs (70 to 79 atoms): 316 to 389 s each on 16 vCPUs (AMD EPYC).", "HSE06 run on the free sheet of Bi₂Se₃ for its spin–orbit shifts, without the coupling, started from r²SCAN, in our DFT code (5 atoms): 58 s on 16 vCPUs (Intel Xeon).", "HSE06 run on the free sheet of Bi₂Se₃ for its spin–orbit shifts, with the coupling, started from r²SCAN, in our DFT code (5 atoms): 725 s on 16 vCPUs (Intel Xeon)."]}